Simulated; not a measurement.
{"formula": "Tm2Zn17", "space_group": "R-3m", "property": "optical response and colour of a metal", "method": {"name": "r²SCAN", "program": "our DFT code", "known_error": "In our tests on 21 metals, its reflectance near 633 nm missed the measured one by 4 percentage points in the median, but by 19 to 28 in copper, TiN and AuAl₂, and in an earlier test by 38 in VN."}, "notes": ["The spectrum is that of independent particles, without local fields or spin–orbit coupling. The free electrons' damping isn't calculated, but taken as 0.1 eV. The transitions between bands are smeared by 0.1 eV, and their lifetimes, which would smooth peaks and dips, are left out.", "A reflectance is a flat surface's at normal incidence, and the colour is that of its mirror reflection in daylight. They and ε are means over polarisations. The film is free-standing and has that mean ε, and the sunlight is AM1.5G. The sphere is far smaller than the wavelength, and a value for a range is a mean over photon energy. The dip is the lowest clear local minimum from 390 to 750 nm, and its place is only rough.", "The 4f electrons of Tm are held in the core, so every transition from or to them is missing.", "The lowest plasmon is taken as the first energy at which ε₁ rises through zero with an ε₂ under 2, or under 5 if that zero is sharp. The strongest peak of energy loss can lie far higher. Over 8 eV ε₁ often grazes zero, so the plasmon can be many eV wide, and another zero could have counted. Its energy hasn't been tested against measurement.", "The remaining notes are on the crystal's structure and ground state.", "Tm is calculated as trivalent, with its 4f electrons held in the core, so their moment and levels are left out. Its PAW file is pslibrary's, regenerated with an added f projector that was set by agreement with VASP."], "structure": {"cell": {"a": 8.806, "c": 12.924}, "sites": [["Tm", "6c", 0, 0, 0.3348], ["Zn", "6c", 0, 0, 0.0997], ["Zn", "9d", 0.5, 0, 0.5], ["Zn", "18f", 0.2978, 0, 0], ["Zn", "18h", 0.1621, 0.8379, 0.486]], "relaxed_in": "r²SCAN", "starting_structure": "a measured one from the Crystallography Open Database"}, "values": {"unscreened_plasma_energy_of_free_electrons_eV": 4.51, "least_unscreened_plasma_energy_over_polarisations_eV": 4.43, "polarisation_of_plasmon_and_onset": "none, as they are those of the mean ε", "lowest_plasmon_eV": 12.54, "interband_onset_eV": null, "reflectance_percent": {"450 nm": 67, "550 nm": 59, "633 nm": 60, "650 nm": 61}, "permittivity_at_633_nm": {"ε1": -1.2, "ε2": 28}, "dip_in_reflectance": {"wavelength_nm": 600, "reflectance_percent": 58}, "interband_ε2": {"0.5 eV": 98, "0.75 eV": 71, "1 eV": 43, "1.25 eV": 30, "1.5 eV": 29, "2 eV": 27, "3 eV": 23, "5 eV": 5.3}, "plasmonic_quality_−ε1/ε2_at_633_nm": 0.04, "colour_CIELAB": {"L*": 82, "a*": 1, "b*": -6, "C*": 6}, "sunlight_absorbed_by_an_opaque_piece_percent": 34, "daylight_through_a_10_nm_film_percent": 14, "width_of_hyperbolic_range_eV": 0.0, "absorption_of_a_small_sphere_in_water_um2_per_um3": {"400 to 700 nm": 8.7, "700 to 1350 nm": 4.2}, "mean_interband_ε2_from_800_to_2500_nm": 51}, "ground_state": {"method": "r²SCAN", "program": "our DFT code", "energy_above_hull_meV_per_atom": 0, "magnetic_order_without_4f_moments": "none"}, "notes_on_the_results": {"notes": ["The free electrons' plasma energy is 4.51 eV (4.4 across c and 4.7 along c). The mean ε₁ first rises through zero at 1.47 eV, but with an ε₂ of 29 that is too damped to count as a plasmon. The lowest zero that is sharp, or has little loss, is the plasmon at 12.54 eV.", "The mean ε₂ of the transitions between bands is already over 1 at 0.3 eV, the lowest energy that is looked at, so no onset is given. A clear window, in which it stays under 1 just above the plasmon, is looked for only where the plasmon lies under 5 eV.", "At 633 nm, depending on the polarisation, it reflects 61% across c and 57% along c, a contrast of 4 points.", "The absorption of a small sphere of it in water has no strong, clear peak between 0.5 and 5 eV, but rises to 62 μm² per μm³ by 5 eV. The sphere's plasmon needs ε₁ near −3.5 and a small ε₂.", "From 1.99 eV to 2.41 eV, ε₁ is negative for one polarisation and positive for another, and that is the widest of several such stretches. But to count as hyperbolic it has to be larger in size than ε₂ in both, and no such range is 0.05 eV wide. Within that stretch it comes nearest at 2.39 eV, where ε is −1.4 + 31i across c and 1.8 + 36i along c."]}, "run_times": {"this_property": ["Our DFT code, r²SCAN single point with independent-particle optics (19 atoms, 200 k-points, 98 empty bands, k·p interpolation between the k-points): 51 min on 4 vCPUs (AMD EPYC)."]}}